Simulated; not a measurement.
{"formula": "Tl3BiS3", "space_group": "P2_1/m", "property": "band gap", "method": {"name": "HSE06, without phonons or spin–orbit coupling, but for the values that name the coupling", "program": "dft", "known_error": "In our tests on 56 compounds of Tl, Pb or Bi, HSE06 without spin–orbit coupling missed the measured gap by 0.5 eV on average, and was usually too wide."}, "notes": ["HSE06's band edges were sought on its k-mesh, at points where the ground state's bands lie at or near their edges, and where its own levels pointed to a narrower gap. So a place that symmetry doesn't fix is usually taken from those bands, and is only rough.", "The change that spin–orbit coupling makes to the gap is from HSE06 made self-consistent with it.", "In our tests on 16 gaps under 4 eV, HSE06 with the coupling was 0.2 eV narrower than measured on average, and it can be 1 eV narrower in an ionic crystal.", "Coordinates of k are in the reciprocal axes of the conventional cell.", "The remaining notes are on the crystal's structure and ground state.", "The ground state's two gaps alone don't show whether spin–orbit coupling has inverted the bands."], "caution": "Some of these results are doubtful; see the notes after them.", "structure": {"cell": {"a": 8.456, "b": 4.102, "c": 11.733, "beta": 98.6}, "sites": [["Tl", "2e", 0.0997, 0.25, 0.3475], ["Tl", "2e", 0.1763, 0.25, 0.8557], ["Tl", "2e", 0.6724, 0.25, 0.8878], ["Bi", "2e", 0.6092, 0.25, 0.3824], ["S", "2e", 0.1634, 0.25, 0.6009], ["S", "2e", 0.5774, 0.25, 0.1442], ["S", "2e", 0.6265, 0.25, 0.6263]], "relaxed_in": "r²SCAN+rVV10", "starting_structure": "a calculated one from the Alexandria database"}, "values": {"band_gap_eV": 1.15, "gap_type": "indirect", "valence_top_at": "near k = (0.12, 0, −0.16)", "conduction_bottom_at": "near k = (0, 0.47, 0)", "least_direct_gap_eV": 1.23, "least_direct_gap_at": "near k = (0, 0.45, 0)", "band_gap_with_spin_orbit_eV": 0.87, "least_direct_gap_with_spin_orbit_eV": 0.94}, "ground_state": {"method": "r²SCAN+rVV10", "program": "dft", "energy_above_hull_meV_per_atom": 7, "band_gap_eV": 0.93, "band_gap_with_spin_orbit_eV": 0.67, "magnetic_order": "none"}, "notes_on_the_results": {"notes": ["In so narrow a gap the coupling may have inverted the bands, which this calculation doesn't check.", "The remaining notes are on the crystal's structure and ground state.", "Learned potentials relaxed some other structures of this formula and put them higher, and DFT didn't calculate them, so one may still be lower."]}, "run_times": {"this_property": ["HSE06 single point with band energies (14 atoms, 48 k-points, bands at 9 k-points): 31 s on 32 vCPUs (AMD EPYC).", "HSE06 single point with band energies, 2 runs (14 atoms, bands at 9 k-points): 22 s (12 k-points) and 38 s (30 k-points) on 16 vCPUs (Intel Xeon).", "HSE06+SOC single point with band energies (14 atoms, 30 k-points, bands at 3 k-points): 4.2 min on 32 vCPUs (Intel Xeon).", "Together these used 2.8 vCPU-hours."]}}